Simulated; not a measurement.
{"formula": "ScSn2", "space_group": "I4_1/amd", "property": "electron–phonon coupling and superconductivity", "method": {"name": "Harmonic phonons and their coupling to the electrons by linear response in r²SCAN, without spin–orbit coupling, and then the isotropic Eliashberg equations, with an assumed μ* of 0.13, the conventional value (arXiv:cond-mat/9604124), which we take at the phonons' root mean square energy", "program": "dft", "known_error": "In our tests on 39 superconductors it gave 0.3 to 5.5 times the measured transition temperature, and typically 1.3 times, on 20 its λ was typically 1.5 times the value inferred from experiment, and a few metals that hardly superconduct, or don't, got transitions of up to 12 K."}, "notes": ["The mesh of phonons stands for a supercell 13 Å wide. The electrons' smearing of 0.4 eV, with which the phonons were calculated, can hide a weak charge-density wave. For the sums over the Fermi surface, the phonons and their coupling were interpolated onto a much denser mesh.", "Our own script gets the gap at 0 K, which is Δ and not 2Δ, from the isotropic transition by Mitrović's fit, the coherence length from that gap, and the penetration depth from λ and the plasma energy, as means over directions for a crystal without defects."], "caution": "Some of these results are doubtful; see the notes after them.", "values": {"electron_phonon_coupling_lambda": 0.52, "lambda_by_the_element_that_moves": {"Sc": 0.16, "Sn": 0.36}, "three_lowest_branches_share_of_lambda_percent": 12, "most_strongly_coupled_share_of_the_zone_that_gives_half_of_lambda_percent": 42, "superconducting_temperature_K": 1.1, "superconducting_temperature_at_other_mu_star_K": {"0.10": 1.9, "0.16": 0.6}, "superconducting_temperature_anisotropic_K": 1.3, "superconducting_temperature_by_mcmillans_formula_K": 1.3, "superconducting_temperature_by_allen_and_dynes_formula_K": 1.3, "superconducting_gap_meV": 0.17, "gap_spread_percent": 29, "london_penetration_depth_nm": 56, "coherence_length_nm": 450, "sommerfeld_coefficient_with_phonon_enhancement_mJ_per_K2_per_mol_of_formula_units": 5.7, "states_of_both_spins_at_fermi_level_per_eV_per_atom": 0.53, "plasma_energy_eV": 4.3, "root_mean_square_fermi_speed_1e6_m_per_s": 0.56, "coupling_weighted_logarithmic_mean_phonon_energy_meV": 13, "coupling_weighted_root_mean_square_phonon_energy_meV": 16, "lambda_times_mean_square_phonon_energy_meV2": 130, "phonon_energy_below_which_half_of_lambda_lies_meV": 13, "highest_phonon_energy_meV": 28}, "structure": {"origin_choice": 2, "cell": {"a": 4.241, "c": 31.395}, "sites": [["Sc", "8e", 0, 0.25, 0.0491], ["Sn", "4a", 0, 0.75, 0.125], ["Sn", "4b", 0, 0.25, 0.375], ["Sn", "8e", 0, 0.25, 0.2174]], "relaxed_in": "r²SCAN", "starting_structure": "a measured one from the Crystallography Open Database"}, "ground_state": {"method": "r²SCAN", "program": "dft", "energy_above_hull_meV_per_atom": 0, "magnetic_order": "none"}, "notes_on_the_results": {"notes": ["The density of states is averaged over much less than 0.1 eV, and a mean over that range differs from it.", "The anisotropic transition temperature is from equations that let the gap vary over the Fermi surface, and follow the density of states away from the Fermi level. At a quarter of that temperature, the middle 90% of the states at the Fermi level have gaps of 0.16 to 0.22 meV, a spread of 29% of their mean.", "With an eighth of the points on the mesh for the Fermi surface, λ comes out 1% lower, and the transition within 0.1 K. The full mesh's density of states is within 3% of the converged one. The phonons' own mesh wasn't refined. The phonons were calculated directly at none of the wavevectors that would double the primitive cell, so an instability there could be missed."]}, "run_times": {"this_property": ["r²SCAN single point, 2 runs (12 atoms): 8 s (49 k-points) and 16 s (324 k-points) on 4 vCPUs (Intel Xeon 6975P-C).", "r²SCAN relaxation (12 atoms, 243 k-points, 3 steps): 15 s on 4 vCPUs (Intel Xeon 6975P-C).", "r²SCAN DFPT electron–phonon coupling with its ground state, Boltzmann resistivity and Eliashberg equations (12 atoms, 243 k-points, 9-point q-mesh, 4,608-point fine k- and q-mesh): 40 min on 60 vCPUs (Intel Xeon).", "Together these used 40 vCPU-hours."]}}